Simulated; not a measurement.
{"formula": "YMg2Pt", "space_group": "Cmcm", "property": "relaxed structure and formation energy", "method": {"name": "r²SCAN", "program": "our DFT code", "known_error": "On alloys and other crystals with few anions or none in our tests, it missed measured formation enthalpies by 0.05 eV per atom and volumes by 1.5% on average. Its competing phases and elements may have used any of our builds. Put on one zero, their energies agreed within 0.13 meV per atom in nine of ten, but about one magnetic run in fifty ended in another state."}, "notes": ["A learned potential took the relaxation's first steps, and DFT finished it. No distortion of lower symmetry was looked for, except any that an order of spins or orbitals brings, so the crystal may be unstable against one.", "The values with spin–orbit coupling rest on a further run, with no atom moved. All the others leave it out. In our tests on six compounds, our DFT code and VASP differed by 0.01 eV per atom on average in the coupling's effect on the formation energy.", "The hull is built from a list of measured and predicted phases of these elements, in the same method. Most of those were relaxed by a learned potential and then loosely by DFT, which in a few left the potential's cell as it was.", "In our tests the cohesive energies of 22 transition metals missed by 0.4 eV per atom on average, and a compound carries its elements' errors in proportion.", "The states at the Fermi level are averaged over about 0.1 eV.", "The formation energy is relative to hcp Y (ferromagnetic in r²SCAN, unlike the real metal; the moments lower that metal by about 40 meV per Y atom), hcp Mg and fcc Pt.", "Our list of phases has no other structure of this formula, so none was compared."], "values": {"formation_energy_eV_per_atom": -0.755, "energy_above_hull_meV_per_atom": 9, "cohesive_energy_eV_per_atom": 4.06, "band_gap_eV": 0.0, "states_at_fermi_level_per_eV_per_atom": 0.52, "unenhanced_sommerfeld_coefficient_mJ_per_K2_per_mol_of_atoms": 1.23, "density_g_per_cm3": 6.34, "volume_Å3_per_atom": 21.79, "magnetic_order": "none", "formation_energy_with_spin_orbit_eV_per_atom": -0.742, "band_gap_with_spin_orbit_eV": 0.0, "states_at_fermi_level_with_spin_orbit_per_eV_per_atom": 0.51, "dimensions_of_bonding": 3, "is_polar": false, "nearest_neighbours_Å": {"Mg–Pt": 2.76, "Y–Pt": 2.94}, "neighbours": {"Y": "3 Pt (2 at 2.94 and 1 at 2.97 Å) and 10 Mg (2 at 3.32, 4 at 3.39 and 4 at 3.41 Å)", "Mg": "3 Pt (1 at 2.76 and 2 at 2.77 Å), 4 Mg (2 at 3.02, 1 at 3.20 and 1 at 3.22 Å) and 5 Y (1 at 3.32, 2 at 3.39 and 2 at 3.41 Å)", "Pt": "6 Mg (2 at 2.76 and 4 at 2.77 Å) and 3 Y (2 at 2.94 and 1 at 2.97 Å)"}, "lowest_mixture_of_other_formulas": [{"formula": "Y5Mg16Pt5", "space_group": "Cmcm", "share_of_atoms": 0.591, "formation_energy_eV_per_atom": -0.591, "structure_is_by_analogy": true}, {"formula": "YMgPt", "space_group": "Pnma", "share_of_atoms": 0.409, "formation_energy_eV_per_atom": -1.016, "structure_is_from": "our own calculations"}], "energy_above_that_mixture_meV_per_atom": 9}, "structure": {"cell": {"a": 4.189, "b": 10.077, "c": 8.26}, "sites": [["Y", "4c", 0, 0.0595, 0.25], ["Mg", "8f", 0, 0.3477, 0.0553], ["Pt", "4c", 0, 0.7645, 0.25]], "relaxed_in": "r²SCAN", "before_relaxation": {"source": "a calculated one from the Alexandria database", "space_group": "Cmcm", "cell": {"a": 4.17, "b": 10.175, "c": 8.31}, "sites": [["Y", "4c", 0, 0.0602, 0.25], ["Mg", "8f", 0, 0.3491, 0.0543], ["Pt", "4c", 0, 0.7648, 0.25]]}}, "notes_on_the_results": {"notes": ["The relaxed crystal is itself among the listed phases, one from Alexandria.", "No lower state came from starting with parallel or opposed spins."]}, "run_times": {"relaxation_and_ground_state": ["The learned potential PET-MAD, first guess at the structure, which DFT may not use (8 atoms): 13 s on 4 vCPUs (AMD EPYC).", "Our DFT code, r²SCAN single point, 7 runs (8 atoms): from 6 s (240 k-points, light settings) to 28 s (240 k-points, spin-polarised, light settings) on 4 vCPUs, summing to 1.9 min.", "Our DFT code, r²SCAN single point, 5 runs (spin-polarised, light settings): from 11 s (16 atoms, 120 k-points) to 23 s (16 atoms, 150 k-points) on 16 vCPUs (AMD EPYC), summing to 89 s.", "Our DFT code, r²SCAN relaxation (8 atoms, 240 k-points, 5 steps): 9 s on 16 vCPUs (AMD EPYC).", "Our DFT code, r²SCAN single point with band energies (8 atoms, 240 k-points, bands at 242 k-points): 27 s on 16 vCPUs (Intel Xeon).", "Our DFT code, r²SCAN single point with density of states (8 atoms, 108 k-points, 864-point k-mesh for the density of states): 10 s on 4 vCPUs (AMD EPYC 9R45).", "Our DFT code, r²SCAN+SOC single point with density of states (8 atoms, 108 k-points, 864-point k-mesh for the density of states): 20 s on 16 vCPUs (AMD EPYC).", "Together these used 48 vCPU-minutes."]}}